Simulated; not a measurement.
{"formula": "AuSbO4", "space_group": "C2/c", "property": "orbital make-up of the electronic states", "method": {"name": "r²SCAN, with Löwdin's projections of the states", "program": "our DFT code", "known_error": "In our tests on 61 crystals, our DFT code and VASP agreed within 0.05 eV on a centre and 1 point on a share nine times in ten, but another choice of orbitals often changes a share by 10 to 60% of itself, and typically moves a centre by 0.1 eV, or by 0.3 for an early metal's d and 0.7 for a metal's p."}, "notes": ["Our DFT code projects the states on free atoms' orbitals, made orthogonal by Löwdin's method, and our own script averages over energy, so counts and shares are approximate.", "A shell's centre is the mean energy of the middle 80% of its filled states, over all its element's atoms, and its marks are the means around their 10% and 90% points. Its count includes its share of the bonds, so a formally empty shell has one too.", "What a shell has below the lowest energy that is counted, as in the 2s bands of N, O and F, is left out, so its count can be short.", "Energies are from the valence-band top, and states are counted down to −12 eV, or −17 for Sb 5s. A shell may have gaps between its marks, so its centre is a mean and needn't be a level. Weight in a distant band can pull a mark far out, and the centre too.", "The shares of the highest filled and the lowest empty state are means over any states that are degenerate with them. Those within 0.3 eV can differ, since a flatter band nearby can outweigh that state.", "The rest of the states lies in shells that aren't named, such as most elements' outer s, or in no orbital, as between the atoms. Most metals' empty p shells aren't projected on, so their neighbours' counts and shares take in part of that weight.", "These states are calculated without spin–orbit coupling, which would split Au 5d and Sb 5p.", "The remaining notes are on the crystal's structure and ground state.", "In our tests on compounds of Rh, Ir, Pd, Pt or Au with oxygen or a halogen, the gap in r²SCAN was typically 30 to 50% narrower than HSE06's, which may itself be too wide."], "caution": "The crystal's structure or ground state is in some doubt; see the notes after the results.", "values": {"filled_shells": {"Au 5d": {"electrons_per_atom": 8.8, "centre_eV": -3.35, "lower_mark_eV": -6.3, "upper_mark_eV": -0.8}, "Sb 5s": {"electrons_per_atom": 0.8, "centre_eV": -8.14, "lower_mark_eV": -9.2, "upper_mark_eV": -3.7}, "Sb 5p": {"electrons_per_atom": 1.1, "centre_eV": -4.87, "lower_mark_eV": -6.7, "upper_mark_eV": -1.7}, "O 2p": {"electrons_per_atom": 4.9, "centre_eV": -3.03, "lower_mark_eV": -6.6, "upper_mark_eV": -0.7}}, "shares_within_0.3_eV_of_the_valence_band_top_percent": {"O 2p": 70, "Au 5d": 27, "Sb 5p": 1, "the rest": 2}, "shares_within_0.3_eV_of_the_conduction_band_bottom_percent": {"O 2p": 48, "Au 5d": 38, "Sb 5p": 3, "Sb 5s": 2, "the rest": 8}, "shares_of_the_highest_filled_state_percent": {"O 2p": 73, "Au 5d": 25, "the rest": 2}, "shares_of_the_lowest_empty_state_percent": {"O 2p": 48, "Au 5d": 39, "Sb 5p": 3, "Sb 5s": 2, "the rest": 9}}, "structure": {"cell": {"a": 8.678, "b": 7.052, "c": 6.515, "beta": 93.8}, "sites": [["Au", "4c", 0.25, 0.25, 0], ["Sb", "4e", 0, 0.5138, 0.25], ["O", "8f", 0.0272, 0.3163, 0.0291], ["O", "8f", 0.2172, 0.4324, 0.7689]], "relaxed_in": "r²SCAN", "starting_structure": "a guess, made by putting other elements into another crystal's structure, and relaxing or resizing it with learned potentials"}, "ground_state": {"method": "r²SCAN", "program": "our DFT code", "energy_above_hull_meV_per_atom": 88, "magnetic_order": "none"}, "notes_on_the_results": {"notes": ["The remaining notes are on the crystal's structure and ground state.", "Another structure of this formula, one from Alexandria in space group Cmmm, lies 45 meV per atom below the crystal."]}, "run_times": {"this_property": ["Our DFT code, r²SCAN single point with density of states (12 atoms, 100 k-points, 900-point k-mesh for the density of states): 22 s on 16 vCPUs (Intel Xeon)."]}}